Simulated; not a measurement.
{"formula": "PrFe4P12", "space_group": "Im-3", "property": "the elastic constants, and the bulk, shear and Young's moduli", "method": {"name": "small strains, starting from the crystal as relaxed in vdW-DF-cx", "program": "VASP 6.6.1", "run_in": "vdW-DF-cx", "as_run": ["VASP strained the relaxed crystal, in vdW-DF-cx."], "in_general": "The cell is strained slightly along each independent direction, its atoms are relaxed, and the elastic constants are read from the stresses, in the ground state's own method and magnetic order. The moduli are Hill's means for a dense polycrystal at 0 K. They say how a perfect crystal gives at first, and nothing of when it yields or breaks. Our DFT code, VASP or ABINIT gives the forces and stresses, and our own scripts fit the constants to them. Outside our DFT code they also relax the atoms, and they correct VASP's stress for its cutoff.", "caveats": ["Our PAW files hold the 4f electrons of Pr in the core, as those of a trivalent ion, so its 4f moments and levels are left out unless a method treats that shell by name."]}, "notes": ["VASP strained the relaxed crystal, in vdW-DF-cx."], "values": {"bulk_modulus_in_GPa": 167, "shear_modulus_in_GPa": 124, "Young's_modulus_in_GPa": 298}, "structure": {"cell": {"a": 7.769}, "sites": [["Pr", "2a", 0, 0, 0], ["Fe", "8c", 0.25, 0.25, 0.25], ["P", "24g", 0, 0.1526, 0.3526]], "relaxed_in": "vdW-DF-cx", "starting_structure": "a measured one from the Crystallography Open Database"}, "notes_on_the_results": {"notes": ["Elastic constants in GPa (atoms relaxed under strains of about 2%): C₁₁ = 346, C₁₂ = 78.2, C₄₄ = 117.", "A polycrystal, by Hill's mean: bulk modulus 167 GPa, shear modulus 124 GPa, Young's modulus 298 GPa, Poisson's ratio 0.20."]}, "run_times": {"this_calculation": ["The learned potential PET-OMat, finite-difference Hessian to precondition DFT's relaxation, 2 runs (17 atoms): 14 s each on 4 vCPUs (AMD EPYC).", "VASP, vdW-DF-cx relaxation in a fixed cell for the elastic constants, 2 runs (17 atoms, 9×9×9 k-mesh): 17 min (3 steps) and 17 min (4 steps) on 32 vCPUs (AMD EPYC).", "Together these used 18 vCPU-hours."]}}